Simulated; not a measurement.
{"material": "amorphous Al₅₉Si₂₂La₁₉ oxide", "family": "amorphous high-κ oxides", "design": {"base": "Al", "second": "La", "second_percent": 19, "third": "Si", "third_percent": 22, "fourth": null, "fourth_percent": 0, "nitrogen": 0}, "nominal_atomic_percent": {"Al": 22.61, "La": 7.28, "O": 61.69, "Si": 8.43}, "method": "One cell of this glass, which learned potentials quenched from the melt and DFT then relaxed. One cell's values scatter about the glass's. Springs kept the hot anions from pairing. So fast a quench leaves more disorder than a real glass has, and the composition may really crystallise or unmix. VASP then calculated the cells in r²SCAN+rVV10 at one k-point, without spin. A cell counts as relaxed if no force is over 0.15 eV/Å. A learned potential proposes how the ions follow a strain or a field, and directions in which it slides are pinned. That can leave one cell's modulus a fifth too high. The moduli are Voigt's averages, an upper bound. Neighbours are counted within 1.32 times the cation's usual distance to its three nearest anions, and their means are over the cations. The mean bond length averages each kind of bond's median. The formation energy is from the elements' crystals and molecules, whose runs had their own cutoff and k-meshes, with no correction. ε∞ and the Born charges are plain r²SCAN's. The spectrum is VASP's r²SCAN+U, with a U of 3 eV on La's 4f shell, in Dudarev's form. It is of independent electrons on a 2×2×2 mesh, with the empty bands raised by HSE06's shift from r²SCAN+U's levels. Tauc's line is fitted where α is 30,000 to 200,000 per cm, and no gap is given where it ends well below the cells' lowest transitions. The index is at 633 nm, from ε∞ in a finite field, with that spectrum's dispersion.", "check_against_measurements": {"summary": "Against measurements on dense films and bulk glasses of oxides and oxynitrides, this method's mean error, and its root-mean-square error in a change, were: density 1% low and 5% (45 cases); Young's modulus 18% low and 21% (29 cases); index 1% high and 3% (34 cases); dielectric constant κ 3% low and 37% (76 cases); Tauc gap 13% low and 23% (31 cases, and 1 with no value). Over amorphous materials of all sorts, they were 1% high and 2% for 50 bond lengths, and 1% high and 13% for 53 coordination numbers. No formation energy or thermal conductivity was compared. Those cases had no U on La, so the Tauc gap and the index with it haven't been compared with measurements.", "properties": {"density": {"bar": "met", "least_change_taken_as_resolved": "12%"}, "Young's modulus": {"bar": "missed, with an error in a change of 21% (23% among films), against a bar of 11% and 64% for predicting no change", "least_change_taken_as_resolved": "26%"}, "refractive index": {"bar": "missed, with an error in a change of 4.1% among films, against a bar of 3.5% and 19% for predicting no change", "least_change_taken_as_resolved": "7%"}, "dielectric constant κ": {"bar": "missed, with an error in a change of 37% (45% among films), against a bar of 15% and 90% for predicting no change", "least_change_taken_as_resolved": "57%"}, "Tauc gap": {"bar": "missed, with an error in a change of 23%, against a bar of 9% and 39% for predicting no change", "least_change_taken_as_resolved": "26%"}, "mean bond length": {"bar": "missed, with an error in a change of 2.7% among films, against a bar of 2% and 22% for predicting no change", "least_change_taken_as_resolved": "4%"}, "mean coordination number": {"bar": "missed, with an error in a change of 13% (15% among films), against a bar of 10% and 69% for predicting no change", "least_change_taken_as_resolved": "17%"}}}, "atoms_in_the_cell": {"Al": 23, "La": 7, "O": 63, "Si": 9}, "density_g_per_cm3": 3.67, "mean_coordination": 4.795, "mean_bond_length_angstrom": 1.969, "formation_energy_ev_per_atom": -3.25, "static_dielectric_constant": 11.491, "refractive_index": 1.707, "tauc_gap_ev": 5.93, "electronic_dielectric_constant": 2.863, "hse06_gap_between_levels_at_gamma_ev": 5.414, "failures": ["It gave no elastic constants. They came out unstable, which this method's noise can cause."], "structure_from_the_learned_potential": {"cubic_cell_side_angstrom": 10.887, "positions_angstrom": {"Al": [[5.056, 9.372, 0.738], [8.405, 7.131, 8.915], [1.217, 7.705, 5.247], [3.717, 1.936, 6.215], [2.147, 4.829, 6.966], [7.023, 4.581, 2.282], [8.875, 2.06, 1.959], [9.624, 7.926, 6.279], [1.741, 4.749, 1.625], [2.278, 6.523, 10.342], [1.277, 1.707, 2.278], [2.769, 2.322, 10.637], [2.333, 7.898, 2.35], [7.12, 4.732, 7.844], [10.076, 0.354, 0.075], [7.572, 8.451, 0.886], [4.812, 6.364, 1.068], [1.777, 8.471, 7.828], [6.878, 0.522, 1.144], [2.64, 3.165, 4.348], [5.753, 3.424, 10.873], [9.893, 4.868, 7.387], [3.842, 10.58, 2.859]], "La": [[9.557, 5.438, 0.4], [9.58, 5.544, 4.071], [4.766, 7.451, 8.295], [7.984, 1.74, 9.022], [0.601, 0.826, 7.44], [9.711, 9.947, 3.478], [6.277, 8.387, 4.077]], "O": [[9.414, 2.892, 3.478], [1.407, 9.968, 0.172], [8.64, 8.49, 7.812], [4.312, 5.436, 5.183], [1.477, 4.875, 10.526], [0.35, 8.485, 6.872], [2.401, 0.539, 2.678], [8.331, 7.419, 10.626], [7.958, 0.677, 2.618], [6.777, 6.454, 5.024], [5.869, 7.794, 1.073], [1.977, 10.041, 8.632], [8.005, 8.724, 2.588], [4.5, 2.249, 7.725], [8.136, 5.912, 2.327], [2.488, 7.15, 3.942], [0.673, 7.446, 10.695], [3.16, 8.639, 6.653], [1.636, 2.465, 9.303], [9.85, 9.558, 0.623], [4.06, 3.39, 10.16], [5.69, 4.781, 1.082], [6.383, 4.163, 3.832], [10.623, 1.219, 1.605], [2.382, 3.247, 6.13], [4.253, 9.94, 4.489], [2.589, 6.391, 1.353], [1.031, 2.589, 3.83], [2.833, 0.405, 6.333], [7.98, 3.478, 1.297], [10.184, 3.409, 10.142], [4.035, 2.17, 4.533], [8.551, 3.751, 7.817], [6.124, 8.928, 6.824], [6.104, 3.86, 9.093], [4.121, 6.396, 10.336], [10.246, 0.598, 9.238], [3.279, 0.718, 10.556], [2.355, 7.13, 8.69], [0.694, 4.422, 8.005], [5.335, 10.734, 1.954], [3.665, 4.833, 7.95], [8.399, 9.176, 5.503], [2.765, 4.587, 3.263], [8.523, 1.118, 0.289], [4.001, 9.215, 10.148], [1.541, 6.119, 6.013], [10.423, 7.739, 4.596], [0.704, 8.512, 2.204], [3.592, 9.01, 1.936], [6.134, 1.785, 0.108], [4.715, 6.475, 2.886], [6.893, 6.365, 8.402], [10.354, 3.773, 5.732], [2.063, 2.951, 1.258], [6.155, 4.314, 6.496], [7.78, 0.13, 7.462], [9.306, 6.187, 6.365], [9.626, 5.902, 8.9], [0.164, 5.14, 2.197], [6.784, 9.887, 0.161], [10.373, 1.058, 5.324], [1.649, 9.44, 4.791]], "Si": [[3.014, 9.861, 5.545], [0.702, 3.783, 9.524], [3.558, 5.911, 3.843], [0.384, 8.776, 0.634], [4.511, 3.608, 8.558], [2.706, 10.207, 10.088], [10.422, 2.541, 4.688], [5.97, 5.059, 5.097], [7.609, 9.52, 6.963]]}}, "structure_relaxed_by_dft": {"cubic_cell_side_angstrom": 10.889, "positions_angstrom": {"Al": [[5.065, 9.371, 0.722], [8.407, 7.124, 8.929], [1.22, 7.701, 5.26], [3.75, 1.939, 6.21], [2.14, 4.82, 6.972], [7.012, 4.569, 2.288], [8.881, 2.062, 1.942], [9.617, 7.912, 6.277], [1.742, 4.765, 1.646], [2.283, 6.535, 10.349], [1.282, 1.719, 2.276], [2.787, 2.337, 10.662], [2.329, 7.902, 2.341], [7.133, 4.721, 7.854], [10.091, 0.376, 0.049], [7.585, 8.452, 0.901], [4.822, 6.369, 1.077], [1.758, 8.479, 7.839], [6.883, 0.516, 1.147], [2.638, 3.17, 4.36], [5.771, 3.423, 10.888], [9.895, 4.853, 7.393], [3.843, 10.566, 2.834]], "La": [[9.556, 5.434, 0.418], [9.568, 5.537, 4.081], [4.744, 7.403, 8.255], [7.939, 1.706, 9.019], [0.656, 0.922, 7.445], [9.748, 9.948, 3.491], [6.276, 8.36, 4.069]], "O": [[9.412, 2.886, 3.476], [1.417, 9.995, 0.158], [8.615, 8.473, 7.811], [4.338, 5.482, 5.204], [1.475, 4.897, 10.537], [0.338, 8.435, 6.88], [2.424, 0.567, 2.674], [8.34, 7.422, 10.636], [7.969, 0.679, 2.607], [6.825, 6.426, 5.012], [5.88, 7.8, 1.091], [1.977, 10.058, 8.618], [8.023, 8.732, 2.6], [4.492, 2.247, 7.743], [8.122, 5.902, 2.333], [2.494, 7.188, 3.947], [0.689, 7.466, 10.692], [3.117, 8.631, 6.63], [1.652, 2.492, 9.33], [9.858, 9.583, 0.598], [4.073, 3.404, 10.178], [5.684, 4.782, 1.092], [6.373, 4.141, 3.835], [10.636, 1.232, 1.594], [2.378, 3.23, 6.148], [4.225, 9.905, 4.461], [2.578, 6.392, 1.363], [1.031, 2.593, 3.833], [2.864, 0.409, 6.314], [7.964, 3.474, 1.286], [10.192, 3.418, 10.17], [4.062, 2.22, 4.537], [8.556, 3.727, 7.817], [6.107, 8.854, 6.76], [6.115, 3.858, 9.104], [4.12, 6.416, 10.35], [10.247, 0.631, 9.207], [3.29, 0.733, 10.543], [2.347, 7.131, 8.69], [0.692, 4.413, 8.011], [5.342, 10.727, 1.95], [3.662, 4.831, 7.957], [8.415, 9.18, 5.51], [2.747, 4.61, 3.301], [8.534, 1.122, 0.28], [4.016, 9.227, 10.127], [1.576, 6.102, 5.989], [10.423, 7.724, 4.598], [0.705, 8.534, 2.194], [3.58, 9.013, 1.897], [6.129, 1.773, 0.107], [4.707, 6.479, 2.89], [6.893, 6.353, 8.42], [10.363, 3.759, 5.75], [2.077, 2.976, 1.277], [6.154, 4.309, 6.509], [7.664, 0.094, 7.478], [9.306, 6.171, 6.374], [9.623, 5.889, 8.905], [0.154, 5.14, 2.208], [6.798, 9.885, 0.162], [10.385, 1.056, 5.329], [1.6, 9.46, 4.798]], "Si": [[2.988, 9.864, 5.527], [0.705, 3.804, 9.544], [3.552, 5.935, 3.87], [0.39, 8.805, 0.619], [4.516, 3.61, 8.575], [2.72, 10.221, 10.07], [10.426, 2.54, 4.686], [5.981, 5.048, 5.1], [7.577, 9.487, 6.95]]}}, "run_times": ["melt and quench on the learned potential PET-MAD-S 1.6 (with VASP's single points, to correct its pressure), 6 runs (99 to 102 atoms): 2,901 to 5,068 s each on 4 vCPUs (AMD EPYC, Intel Xeon).", "r²SCAN+rVV10 relaxation in VASP, 6 runs (99 to 102 atoms): 300 to 966 s each on 16 vCPUs (AMD EPYC, Intel Xeon).", "r²SCAN response to a field in VASP, 4 runs (99 to 102 atoms): 908 to 1,884 s each on 16 vCPUs (AMD EPYC, Intel Xeon).", "r²SCAN+rVV10 force constants in VASP, 4 runs (99 to 102 atoms): 519 to 907 s each on 16 vCPUs (AMD EPYC).", "r²SCAN+rVV10 elastic constants in VASP, with no result, 2 runs: 1,074 to 1,087 s each on 16 vCPUs (AMD EPYC).", "HSE06 levels in VASP, 4 runs (99 to 102 atoms): 146 to 223 s each on 16 vCPUs (AMD EPYC, Intel Xeon).", "r²SCAN+rVV10 elastic constants in VASP, 4 runs (99 to 102 atoms): 793 to 1,493 s each on 16 vCPUs (AMD EPYC, Intel Xeon).", "r²SCAN+U levels in VASP, 4 runs (99 to 102 atoms): 114 to 200 s each on 4 vCPUs (AMD EPYC).", "r²SCAN+U optical spectrum in VASP, 4 runs (99 to 102 atoms): 667 to 895 s each on 16 vCPUs (AMD EPYC, Intel Xeon)."]}